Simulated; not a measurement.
{"formula": "BaWTeO5F2", "space_group": "P2_1/c", "property": "point defect", "of": {"defect": "Sb on Te's site"}, "method": {"name": "r²SCAN supercell at one k-point, searched from several starting structures in PBEsol, corrected for its size, and set against HSE06's band edges", "program": "VASP 6.6.1, with our DFT code for the band edges and the permittivity, and pydefect 0.10.1 for the correction"}, "notes": ["Charges from +1 to −1 were calculated, in a supercell of 80 atoms whose images lie 11.0 Å apart. There, at one mean-value k-point, away from Γ, VASP relaxed nine defect structures with PBEsol, and then, with r²SCAN, the best at each charge that the defect held. A relaxation stops, often at its first step in the second functional, once it is predicted to gain under 4 meV more in the first or 8 meV in the second, and that gain is counted. One that runs out of steps may have up to 50 meV left. The size correction (after Kumagai and Oba) uses a static permittivity of 8 to 27 by axis.", "Only the nearest neighbours are listed, so longer bonds may be left out. In such a compound of W, HSE06's gap may be too wide as well as too narrow, and the levels' depths err with it. The edges' error also passes into the formation energies of charged states, and of those with a shallow or localised carrier.", "The remaining notes are on the crystal's structure and ground state.", "In a wide-gap oxide of Ti, V, Nb, Ta, Mo or W, the gap in r²SCAN is typically 0 to 15% below the measured edge of absorption, by our tests."], "values": {"host_band_gap_eV": 4.53, "stable_charges": [1, -1], "transition_levels": [{"charges": "+1/-1", "above_valence_band_eV": 2.16, "below_conduction_band_eV": 2.38}], "formation_energy_with_fermi_level_at_valence_band_top_eV": {"+1": -1.32, "-1": 3.0}, "formation_energy_with_fermi_level_in_mid_gap_eV": 0.73, "growth_for_these_energies": {"favours_the_defect": "most", "chemical_potentials_from_elements_at_0_K_eV": {"Sb": -1.2, "Te": 0.0}, "in_equilibrium_with": ["solid WO₃ from the Materials Project", "solid Ba₂WO₃F₄ from the Materials Project", "solid SbO₂ from the Materials Project"]}}, "structure": {"cell": {"a": 5.488, "b": 9.968, "c": 12.33, "beta": 115.14}, "sites": [["Ba", "4e", 0.0793, 0.044, 0.3378], ["W", "4e", 0.3875, 0.2349, 0.641], ["Te", "4e", 0.4287, 0.6114, 0.5714], ["O", "4e", 0.2657, 0.736, 0.7684], ["O", "4e", 0.2885, 0.0984, 0.15], ["O", "4e", 0.2925, 0.1617, 0.7588], ["O", "4e", 0.2897, 0.5147, 0.408], ["O", "4e", 0.4083, 0.2495, 0.9852], ["F", "4e", 0.0002, 0.6715, 0.9718], ["F", "4e", 0.4163, 0.0309, 0.5999]], "relaxed_in": "r²SCAN", "starting_structure": "a measured one from the Crystallography Open Database"}, "ground_state": {"method": "r²SCAN", "program": "our DFT code", "energy_above_hull_meV_per_atom": 0, "magnetic_order": "none"}, "notes_on_the_results": {"notes": ["Aligned by the mean electrostatic potential, HSE06's valence-band top lies 0.53 eV below r²SCAN's, and its conduction-band bottom 0.42 eV above r²SCAN's, whose gap is 3.58 eV with the supercell's settings. These values leave out spin–orbit coupling, which narrows the ground state's gap by 0.05 eV. Unless it is said below, a deep level stays put while those edges move, so its depth changes by that edge's shift.", "The level (+1/−1) takes more than one electron at once (negative U), and there the charge 0 lies 0.33 eV higher with its hole self-trapped (and its self-interaction taken out).", "At a charge of −1, it has 4 O at 2.02 to 2.18 Å, where Te had 4 O at 1.92 to 2.07 Å. At a charge of +1, it has 1 F at 1.92 Å and 5 O at 1.93 to 2.12 Å, where Te had 4 O at 1.92 to 2.07 Å, and lies 0.3 Å off the site, and one F atom has moved 1.6 Å towards the defect's site.", "The following capture's numbers are only for information, and aren't settled, since one of its two states is never stable. At a charge of 0 the defect can capture an electron from the conduction-band bottom, which frees 2.71 eV. The atoms then move, by 5.7 amu^½ Å in mass-weighted distance, and give 1.18 eV to phonons, so the emission peaks at 1.53 eV. Of that relaxation, 0.38 eV is the correction for the cell's size, mostly for the ions' polarisation beyond it. The motion and its forces are only those within the cell. By the forces that set off that motion, the phonons' mean energy is 62 meV, and so the Huang–Rhys factor is 19. That makes the band 0.63 eV wide at half its height in the cold, and 0.70 eV at 300 K. The two states' parabolas cross 0.50 eV up, which is the classical barrier to capture without light. Any error in HSE06's gap passes into these energies. This capture is at the level (0/−1), 1.83 eV above the valence-band top and 2.71 eV below the conduction-band bottom. That isn't among the levels above, since the state at a charge of 0 misses being stable by 0.33 eV where it comes nearest. In that state the hole traps itself. 35% of its orbital is on one Sb, with 30% in all on three O and 7% on one W nearby. The Sb's 4 bonds to O, of 2.02 to 2.18 Å, shorten by between 0.03 and 0.17 Å. Another bond of 2.67 Å, between one O and one Sb, shortens by 0.32 Å.", "With the Fermi level at the valence-band top, the formation energy is 1.17 eV at a charge of 0. By these runs that charge is never stable.", "F₂ and O₂ are taken as no richer than at 1000 K and 1 bar, and all else is at 0 K. With the Fermi level less than 1.32 eV above the valence-band top, or less than 1.54 eV below the conduction-band bottom, its energy is below zero, so it would form until it had pushed the Fermi level back."], "on_the_method": {"known_error": "Twenty donors' levels were 0.15 eV from measured ones on average, but the seven deeper than 0.1 eV were 0.4 off and the worst 1.4; formation energies were 0.5 eV off for Schottky and Frenkel pairs, nearly all in halides, and a like calculation of neutral oxygen vacancies was 0.8 eV off."}}, "run_times": {"this_property": ["Our DFT code, r²SCAN single point (40 atoms, 16 k-points): 24 s on 4 vCPUs (AMD EPYC).", "Our DFT code, HSE06 single point with band energies (40 atoms, 8 k-points, bands at 1 k-point): 5.1 min on 16 vCPUs (AMD EPYC).", "Our DFT code, r²SCAN single point with band energies (40 atoms, 45 k-points, bands at 4 k-points): 18 s on 16 vCPUs (AMD EPYC).", "Our DFT code, r²SCAN DFPT Γ-point phonons, permittivity and Born charges with their ground state (40 atoms, 16 k-points, further k-points of its own for the field's response): 2.2 min on 16 vCPUs (AMD EPYC).", "pydefect, finite-size charge corrections, 16 runs: 3 to 4 s each on 4 vCPUs (AMD EPYC), summing to 52 s.", "Its runs, timed or not, include those on the perfect crystal, and any on an element, but not those behind its hull of competing phases."]}}